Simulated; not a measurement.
{"formula": "NiMoO4", "space_group": "Cmcm", "property": "relaxed structure and formation energy", "method": {"name": "r²SCAN+U (U = 2.4 eV on Ni and 2.7 eV on Mo)", "program": "dft", "known_error": "On oxides and halides with a U in our tests, it missed measured formation enthalpies by 0.03 eV per atom and volumes by 1% on average. Its competing phases and elements may have used one too. Put on one zero, their energies agreed within 0.13 meV per atom in nine of ten, but about one magnetic run in fifty ended in another state."}, "notes": ["A learned potential took the relaxation's first steps, and DFT finished it. No distortion of lower symmetry was looked for, except any that an order of spins or orbitals brings, so the crystal may be unstable against one.", "The hull is built from a list of measured and predicted phases of these elements, in the same method. Most of those were relaxed by a learned potential and then loosely by DFT, which in a few left the potential's cell as it was.", "The energies of the metals with a U, and of O₂, F₂ and Cl₂, each have a shift that is fitted to measured formation enthalpies.", "A label such as O1 counts that element's sites, in the structure's order.", "The formation energy is relative to Ni's fitted energy, Mo's fitted energy and O₂'s fitted energy.", "In our tests on oxides of divalent Mn or Ni, the gap in r²SCAN with a U was mostly too narrow, by up to 1.8 eV.", "r²SCAN+U can choose the wrong magnetic order, or give one to a crystal that really has none."], "values": {"formation_energy_eV_per_atom": -1.732, "energy_above_hull_meV_per_atom": 11, "band_gap_eV": 3.63, "gap_is_direct": false, "least_direct_gap_eV": 3.73, "density_g_per_cm3": 4.77, "volume_Å3_per_atom": 12.68, "magnetic_order": "antiferromagnetic", "kind_of_order_is_decided_in_this_method": true, "net_moment_μB_per_formula_unit": 0.0, "dimensions_of_bonding": 3, "is_polar": false, "nearest_neighbours_Å": {"Mo–O": 1.73, "Ni–O": 2.03}, "neighbours": {"Ni": "6 O (2 at 2.03 and 4 at 2.09 Å) [NiO₆ octahedron, angles 82 to 98°]", "Mo": "4 O (2 at 1.73 and 2 at 1.81 Å) [MoO₄ tetrahedron]", "O1": "1 Mo at 1.73 Å and 1 Ni at 2.03 Å (Mo–O–Ni 130°)", "O2": "1 Mo at 1.81 Å and 2 Ni at 2.09 Å"}, "shortest_distances_of_other_pairs_Å": {"Ni–Ni": 3.11, "Ni–Mo": 3.42, "Mo–Mo": 3.99}, "lowest_mixture_of_other_formulas": [{"formula": "MoO3", "space_group": "P2_1/c", "share_of_atoms": 0.667, "formation_energy_eV_per_atom": -1.901, "structure_is_from": "the Materials Project"}, {"formula": "NiO", "space_group": "Fm-3m", "share_of_atoms": 0.333, "formation_energy_eV_per_atom": -1.234, "structure_is_from": "the Materials Project"}], "energy_above_that_mixture_meV_per_atom": -54}, "measured": ["Measured on NiMoO4 (C2/m): band gap 2.0 eV.", "Measured on NiMoO4 (C2/m): band gap 2.2 eV.", "Measured on NiMoO4 (C2/m): formation enthalpy -251.3 kcal/mol (298 K).", "Measured on NiMoO4 (C2/m): smallest direct gap 2.99 eV (single crystal, 295 K, optical absorption)."], "structure": {"cell": {"a": 5.697, "b": 8.578, "c": 6.228}, "sites": [["Ni", "4a", 0, 0, 0], ["Mo", "4c", 0, 0.3547, 0.25], ["O", "8f", 0, 0.2356, 0.0249], ["O", "8g", 0.2414, 0.9777, 0.25]], "relaxed_in": "r²SCAN+U (U = 2.4 eV on Ni and 2.7 eV on Mo)", "before_relaxation": {"source": "a calculated one from the Open Quantum Materials Database", "space_group": "Cmcm", "cell": {"a": 5.661, "b": 8.259, "c": 6.151}, "sites": [["Ni", "4a", 0, 0, 0], ["Mo", "4c", 0, 0.3628, 0.25], ["O", "8f", 0, 0.2431, 0.0147], ["O", "8g", 0.2384, 0.9909, 0.25]]}}, "notes_on_the_results": {"notes": ["Through its 6 O, Ni shares edges with 2 Ni, and corners with 6 Mo. Through its 4 O, Mo shares corners with 6 Ni.", "The crystal lies 11 meV per atom above another structure of this formula, one from the Materials Project in space group P2/c. That structure has a formation energy of −1.743 eV per atom and 10.6 Å³ per atom, and is listed with 12 atoms in its primitive cell. On its own mesh of k-points, that structure's gap is 2.5 eV in r²SCAN+U (a full calculation may find another magnetic order, and a gap that differs by about 1 eV). The Materials Project or the COD lists a sample in that space group.", "The MoO₃ in the mixture lies 29 meV per atom below a measured form, which is in space group Pnma (COD 9014987).", "The relaxed crystal is itself among the listed phases, one built by analogy with a form of NiCrO₄.", "Occupations of the d shells' natural orbitals, out of 1 for each spin, with U = 2.7 eV on Mo and 2.4 eV on Ni: Ni, majority 1.00 × 3, 0.99 × 2 and minority 1.00, 0.99 × 2, 0.14, 0.13; Mo, 0.41, 0.40 × 2, 0.38 × 2 in both spins.", "The band gap is indirect, from the zone-boundary point k = (0, 1, 0) to a point near k = (0, 0.78, 0.4). The least direct gap lies at the zone-boundary point k = (0, 1, 0). Here k is in the reciprocal axes of the conventional cell."]}, "run_times": {"relaxation_and_ground_state": ["The learned potential PET-OMat, first guess at the structure, which DFT may not use (12 atoms): 11 s on 4 vCPUs (AMD EPYC).", "r²SCAN+U single point, 13 runs: from 9 s (12 atoms, 48 k-points, light settings) to 34 s (24 atoms, 32 k-points, spin-polarised, light settings) on 4 vCPUs (AMD EPYC), summing to 4.2 min.", "r²SCAN+U single point, 2 runs (12 atoms, 294 k-points, spin-polarised): 15 to 18 s each on 16 vCPUs (AMD EPYC).", "r²SCAN+U relaxation (12 atoms, 60 k-points, spin-polarised, 5 steps): 7 s on 16 vCPUs (AMD EPYC).", "r²SCAN+U single point with band energies, 2 runs (12 atoms, 294 k-points, spin-polarised): 12 s (bands at 37 k-points) and 24 s (bands at 131 k-points) on 16 vCPUs (AMD EPYC).", "Together these used 38 vCPU-minutes."]}}